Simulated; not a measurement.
{"formula": "Np2MnIr3", "space_group": "R-3m", "property": "magnetic ground state among collinear orders", "method": {"name": "r²SCAN", "program": "dft", "known_error": "On compounds of Ce, Yb and the actinides in our tests, it told rightly whether a magnet has a net moment or is an antiferromagnet in 29 of 41, and gave moments to 30 of 43 that have no magnetic order."}, "notes": ["The moments are spins alone, and a site's is that within a sphere whose radius is about 0.4 of its atom's shortest bond.", "The values with spin–orbit coupling rest on a further run, with no atom moved and the spins started along c. All the others leave it out. A small change in an actinide's spin doesn't show that the coupling matters little.", "The polarisation is averaged over about 0.1 eV.", "Moments that are too large can reverse the polarisation's sign, as they do in iron.", "A partly filled 5f shell has several states in r²SCAN, and a calculation can end in one that is up to 0.1 eV per atom above the lowest, with another gap and another ranking of the magnetic orders. In our tests, r²SCAN's volumes for metals with moments on uranium, plutonium or americium ran from 6% too small to 15% too large.", "The moments on neptunium are the spins alone, without the orbital moment, which opposes the spin and is usually as large or larger. The real moments on neptunium, and their order, may be quite different, and in many such metals they vanish.", "The fillings of the 5f orbitals in these states weren't compared, so some of the difference between them may not be a coupling of the spins.", "In our tests r²SCAN made most magnetic metals' net moments too large, a few by over half. A weak moment can be several times too large, and even a large one may not be real.", "DFT can miss strong correlation in the 5f bands of neptunium, so the real states at the Fermi level may be quite different."], "caution": "Some of these results are doubtful; see the notes after them.", "values": {"magnetic_order": "ferrimagnetic", "kind_of_order_is_decided_in_this_method": true, "net_moment_μB_per_formula_unit": 4.12, "magnetisation_T": 0.45, "site_moments_μB": {"Np": 3.61, "Mn": -3.46, "Ir": -0.21}, "spin_polarisation_at_fermi_level_percent": 20, "with_spin_orbit": {"sizes_of_spin_moments_μB": {"Np": 3.36, "Mn": 3.46, "Ir": 0.22}, "net_spin_moment_μB_per_formula_unit": 3.54}, "without_it_on_the_same_k_points": {"sizes_of_spin_moments_μB": {"Np": 3.6, "Mn": 3.47, "Ir": 0.2}, "net_spin_moment_μB_per_formula_unit": 4.1}, "list_of_orders": [{"order": "the ground state's order (spins opposed in none of the Np–Np pairs at 3.05 Å and all of the Mn–Np pairs at 3.24 Å)", "energy_meV_per_magnetic_atom": -110}, {"order": "spins opposed in all of the Np–Np pairs at 3.05 Å and none of the Mn–Np pairs at 3.24 Å", "energy_meV_per_magnetic_atom": -48}, {"order": "spins opposed in all of the Np–Np pairs at 3.05 Å and half of the Mn–Np pairs at 3.24 Å", "energy_meV_per_magnetic_atom": -37}, {"order": "parallel spins", "energy_meV_per_magnetic_atom": 0}]}, "structure": {"cell": {"a": 5.5, "c": 12.344}, "sites": [["Np", "6c", 0, 0, 0.3746], ["Mn", "3a", 0, 0, 0], ["Ir", "9d", 0.5, 0, 0.5]], "relaxed_in": "r²SCAN", "starting_structure": "a guess, made by putting other elements into another crystal's structure, and relaxing or resizing it with learned potentials"}, "ground_state": {"method": "r²SCAN", "program": "dft", "energy_above_hull_meV_per_atom": 0}, "notes_on_the_results": {"notes": ["By their coarse meshes of k-points, the list's energies can be several meV off.", "Spins are parallel out to 3.10 Å, and opposed in all of the Mn–Np pairs at 3.22 Å and in none of the Np–Np pairs at 3.33 Å.", "This is the lowest state found from ten collinear starts. The list's distances and energies, per Np or Mn atom, are from rougher runs with fewer k-points, on the structure relaxed from parallel spins. With the two compared states relaxed and with the full k-points, this state lies 116 meV per Np or Mn atom below parallel spins. The list leaves out further states, from −26 up.", "Spin–orbit coupling takes the ground state's density of states at the Fermi level from 0.95 to 1.15 per eV per atom. So large a change may come from a sharp peak, and is then unreliable."]}}